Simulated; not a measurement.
{"step": "NH3* + Cl* → NH2* + HCl*", "face": "Al₃Sc(111)", "about": "Part of a network of reactions for the thermal atomic layer deposition of Al3Sc on itself. The slab was cut from the crystal at rev-vdW-DF2's lattice (a = 4.094 Å), and is 7.3 Å thick, with its lowest 50% of atoms held and Al and Sc outermost. In rev-vdW-DF2 it had the lowest surface energy of 9 endings of 5 low-index faces that aren't polar, each in its smallest cell, at chemical potentials midway between those of the film's equilibria with its two neighbouring solids. In rev-vdW-DF2's tests of this slab with Cl, CO and an adatom, a finer k-mesh than the energies' moved an energy of adsorption by up to 0.03 eV (2.3%), a wider cell (where the site was the same) by 0.04 eV (2.8%), and more held layers by 0.11 eV (7.6%), where the percentages are of those energies' mean size.", "method": "Plane-wave PAW DFT in our DFT code. rev-vdW-DF2 made the structures and vibrations, from starts that learned potentials proposed, and r²SCAN+rVV10, optB88-vdW and RPBE are single points on those structures. optB88-vdW is close kin to rev-vdW-DF2, so their agreement shows little, and RPBE has no dispersion, so it binds large fragments too weakly. A star marks what is adsorbed. Each fragment is alone in its cell on a clean face, where a film that grows is crowded and rough. Energies are electronic, with no zero-point energy unless they say so. The slab is Al48Sc16, with its lowest 32 atoms held, in a cell of 1.16 nm² by 25 Å, with a dipole correction. Its k-mesh is 2×2 shifted for structures and 3×3 shifted for energies, which are extrapolated from a Gaussian smearing of 0.2 eV. Each energy had a search for lower electronic states. rev-vdW-DF2's also tested for a magnet, and the other methods have spin only where it found one. Wavenumbers are with the slab held still, so by the reduced mass the stretch of a bond to one of its atoms is too low, by up to about half where that atom is much the lighter. Reactants and products are each at their lowest found, and apart, from runs that aren't among those timed here. Atoms count as bonded within 1.22 times the sum of their covalent radii plus 0.1 Å, and hollows of different stacking aren't told apart.", "search": "The learned potential PET-MAD began 18 scans and 40 guesses with the bonds half made, and refined the lowest, which it also tried at 24 other places. Another learned potential climbed from 32 copies of the lowest tops. DFT tried 1 of the lowest paths, and a lower one may exist. Moves between sites and conformers are taken to be faster than the step. One calculator jumped between all these structures, which is the likely cause of any warning on its trajectory's energy.", "known_errors": ["Against 15 barriers of small molecules on Ru, Rh, Ir and NiAl, derived from measurements (three are those of functionals that match molecular beams, one of them RPBE), the mean absolute error was 0.41 eV (46% of the mean size) in rev-vdW-DF2, 0.50 (55%) in r²SCAN+rVV10, 0.35 (39%) in optB88-vdW and 0.16 (18%) in RPBE. On average rev-vdW-DF2 put the 7 from the gas 0.56 eV (77%) too low, the 5 splittings on the surface 0.29 eV (31%) too low and the 3 recombinations 0.28 eV (22%) too high. In rev-vdW-DF2, 29 differences between them of over 0.2 eV (0.87 on average) were 58% off, and 86% had the right sign. So rev-vdW-DF2 missed our pass mark (0.2 eV and 25%, with differences under 50% off and 85% right in sign). RPBE met it. Trends between faces are barely tested. No measured case had a halogen, a precursor or a large ligand, or was on Mo or a silicide.", "A random 162 steps were searched again on PET-MAD alone, about three times as hard and from another seed. In rev-vdW-DF2 its top was over 0.1 eV lower (about 14% of a typical barrier) in 24, and that much higher in 11. Only 10 of the lower ones were converged saddles that lead to the products, and those were at most 0.5 eV lower.", "As a test of the program alone, VASP made r²SCAN+rVV10 single points on the same structures for 1099 steps of smaller fragments without spin. Its barriers differed from our DFT code's by a mean 0.004 eV (0.6% of their mean size), and by at most 0.03."], "outcome": "The top is a saddle that was converged on DFT's forces, with a negative curvature along its mode. DFT relaxations from its two sides gave the structures before and after it. Those could stop at 0.05 eV/Å, so either may be a shelf and no true minimum.", "top_above_the_reactants_eV": {"rev-vdW-DF2": 1.51, "r²SCAN+rVV10": 1.57, "optB88-vdW": 1.52, "RPBE": 1.57, "range": "0.06 eV, 4% of their mean size (0.06 eV without RPBE)"}, "reaction_energy_eV": {"rev-vdW-DF2": 1.38, "r²SCAN+rVV10": 1.41, "optB88-vdW": 1.38, "RPBE": 1.39, "range": "0.03 eV, 2% of their mean size (0.03 eV without RPBE)", "signs": "agree"}, "rates": {"about": "By transition-state theory, at kT/h over the highest in free energy of the top and the two sides, with no tunnelling, diffusion or count of equivalent paths. Where two fragments meet, a constant is per site, and is to be multiplied by both coverages. The adsorbate's atoms vibrate harmonically on a rigid slab, with imaginary modes and those under 50 cm⁻¹ raised to that, which understates the entropy of what is loosely bound.", "°C": [200, 300, 400], "forward": {"rev-vdW-DF2_zero_point_change_to_the_top_eV": -0.14, "rev-vdW-DF2_prefactor_over_the_top_at_300_°C_per_s": "4.8e+11", "log10_rate_constant_per_s": {"rev-vdW-DF2": [-2.9, -0.4, 1.4], "r²SCAN+rVV10": [-3.5, -0.9, 1.0], "optB88-vdW": [-3.1, -0.5, 1.3], "RPBE": [-3.6, -1.0, 0.9], "range": [0.7, 0.6, 0.5], "range_without_RPBE": [0.6, 0.5, 0.4]}}, "backward": {"rev-vdW-DF2_zero_point_change_to_the_top_eV": 0.0, "rev-vdW-DF2_prefactor_over_the_top_at_300_°C_per_s": "1.9e+11", "log10_rate_constant_per_s": {"rev-vdW-DF2": [10.0, 10.1, 10.3], "r²SCAN+rVV10": [9.7, 9.9, 10.1], "optB88-vdW": [9.8, 10.0, 10.1], "RPBE": [9.4, 9.7, 9.9], "range": [0.6, 0.4, 0.4], "range_without_RPBE": [0.3, 0.2, 0.2]}}}, "in_rev-vdW-DF2": {"apart": {"NH3*": "N to 1 Sc", "Cl*": "Cl to 1 Al and 1 Sc", "HCl*": "Cl to 1 Sc", "NH2*": "N to 1 Al and 1 Sc"}, "along_the_path": {"before": {"eV_against_the_top_on_the_structures_mesh": -1.22, "parting_N1–H4_Å": 1.04, "forming_H4–Cl5_Å": 2.25, "bonded": "N to 1 Al; Cl to 1 Sc"}, "top": {"eV_against_the_top_on_the_structures_mesh": 0.0, "parting_N1–H4_Å": 1.75, "forming_H4–Cl5_Å": 1.39, "bonded": "N to 1 Al and 1 Sc; Cl to 1 Sc"}, "after": {"eV_against_the_top_on_the_structures_mesh": -0.09, "parting_N1–H4_Å": 3.03, "forming_H4–Cl5_Å": 1.3, "bonded": "N to 1 Al and 1 Sc; Cl to 1 Sc"}}, "at_the_top": {"bonds_to_the_slab_Å": {"N1–Al(s)": [1.97], "N1–Sc(s)": [2.51], "Cl5–Sc(s)": [2.81]}, "own_bonds_Å": {"N1–H2": 1.03, "N1–H3": 1.03, "H4–Cl5": 1.39}, "bader_charge_e": -0.88, "bader_charges_e": {"N1": -1.46, "H2": 0.36, "H3": 0.35, "H4": 0.35, "Cl5": -0.48}, "work_function_eV": {"clean": 4.43, "with_it": 4.14}, "d_band_centre_of_the_bonded_atoms_when_clean_eV": 1.95, "largest_move_of_a_slab_atom_Å": 0.25, "wavenumbers_cm-1": "183i 56 92 146 175 403 516 579 605 841 882 1472 1682 3314 3416", "structure_Å": "N1 0.00 0.00 1.59; H2 -0.82 0.17 2.18; H3 0.66 -0.60 2.09; H4 0.80 1.42 2.23; Cl5 1.47 2.58 2.59; Sc(s) -1.03 -1.58 -0.06; Al(s) 0.31 0.92 -0.12; Sc(s) 1.81 3.36 -0.08"}}, "run_times": ["a search for a fragment's poses with the learned potential PET-MAD (68 atoms): 129 s on 16 vCPUs (AMD EPYC).", "a search for a step's saddles with the learned potential PET-MAD (69 atoms): 1,634 s on 16 vCPUs (AMD EPYC).", "rev-vdW-DF2 search for a saddle and its ends in our DFT code, with the learned potential PET-MAD choosing the steps, 2 runs (69 atoms): 373 to 910 s each on 16 vCPUs (AMD EPYC).", "rev-vdW-DF2 relaxation of a slab in our DFT code (64 atoms): 17 s on 16 vCPUs (AMD EPYC).", "rev-vdW-DF2 single point on a slab in our DFT code, with a search for lower electronic states, 3 runs (64 to 69 atoms): 14 to 127 s each on 16 vCPUs (AMD EPYC).", "r²SCAN+rVV10 single point on a slab in our DFT code, with a search for lower electronic states, 2 runs (64 to 69 atoms): 59 to 67 s each on 16 vCPUs (AMD EPYC).", "optB88-vdW single point on a slab in our DFT code, with a search for lower electronic states, 2 runs (64 to 69 atoms): 23 s each on 16 vCPUs (AMD EPYC).", "RPBE single point on a slab in our DFT code, with a search for lower electronic states, 2 runs (64 to 69 atoms): 12 to 18 s each on 16 vCPUs (AMD EPYC).", "searches for saddles and their ends with a learned potential, and not DFT (69 atoms): 23 s on one shared H100.", "rev-vdW-DF2 force constants of an adsorbate by finite differences in our DFT code (69 atoms): 236 s on 16 vCPUs (AMD EPYC)."]}